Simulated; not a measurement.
{"formula": "NiMnO2(OH)", "space_group": "Cmc2_1", "property": "lattice thermal conductivity", "of": {"temperature_K": 600}, "method": {"name": "the phonons' Boltzmann equation with three-phonon, four-phonon and isotope scattering but none by spins, and wave-like tunnelling between branches, on forces from r²SCAN+U", "program": "The DFT code, phono3py 4.13 and FourPhonon 1.3, with our own scripts for the force constants", "known_error": "In our test of r²SCAN near 300 K on 44 crystals that are bonded in three dimensions, it lay typically 13% above single crystals' measured values and 50% above polycrystals', and one in ten was off by a factor of 2. None of those was a metal or a magnet, or held hydrogen."}, "notes": ["The crystal is taken as perfectly ordered, and any mixing of its elements on one kind of site, as in a solid solution, would usually lower the conductivity, and greatly if their masses differ widely.", "The conductivity is a mean over directions, for the perfect lattice as it is at 0 K, whether or not that survives to this temperature.", "The force constants were fitted to the forces in 58 randomly displaced supercells, with Born charges found by perturbation theory with PBEsol+U, on the crystal as relaxed in that, with a U of 3.9 eV on Mn and 6.2 eV on Ni.", "The strongest bonds set the cubic forces' share, which says little of a loosely held atom.", "The carriers' medians are weighted by the heat that each mode carries, and that of the free path needn't be the product of the other two. These medians follow whichever modes still carry the heat, so more scattering can raise them.", "The carriers' speed along a direction is only its part that way, and the figures that name no direction are of the mean.", "Branches are counted from the lowest at each wavevector.", "The phonons' mesh has 810 wavevectors, and a listed mode's share of the heat is that of all its equivalent wavevectors together. The modes nearest Γ also stand for the longer waves that the mesh misses, so their shares, and those of the lowest frequencies, depend on the mesh.", "Tunnelling between branches is in the conductivity, and is left out of the shares of the heat and of the medians.", "Hydrogen's zero-point motion is large, and its effect on the force constants is left out. In our test, r²SCAN gave LiH 1.5 times its measured conductivity, and NaH 3 times a pressed pellet's.", "An element's sites are numbered in the order in which the structure lists them.", "The heat capacity and the diffusivity too are the vibrations' alone.", "Wavevectors q are in the reciprocal axes of the conventional cell. After ≡ comes the shortest equivalent one.", "The remaining notes are on the crystal's structure and ground state.", "In our tests on oxides, the gap in r²SCAN with a U missed measured ones by 0.5 eV on average, and was about as often too wide as too narrow.", "r²SCAN+U can choose the wrong magnetic order, or give one to a crystal that really has none."], "caution": "The crystal's structure or ground state is in some doubt; see the notes after the results.", "values": {"conductivity_W_per_m_K": 9.2, "conductivity_by_axis_W_per_m_K": {"a": 16, "b": 5.5, "c": 6.1}, "isotopically_pure_conductivity_W_per_m_K": 9.2, "conductivity_in_100_nm_grains_W_per_m_K": 7.0, "conductivity_by_axis_within_one_100_nm_grain_W_per_m_K": {"a": 13, "b": 3.4, "c": 4.6}, "frequency_below_which_heat_is_carried_in_100_nm_grains_cm-1": {"50%": 131, "90%": 292}, "percent_of_heat_by_the_lowest_three_branches_in_100_nm_grains": 52, "lattice_thermal_diffusivity_mm2_per_s": 2.4, "isochoric_heat_capacity_MJ_per_m3_K": 3.77, "heat_carriers": {"median_free_path_nm": 16, "median_speed_km_per_s": 3.6, "median_lifetime_ps": 4.0, "percent_of_heat_capacity_that_carries_half_the_heat": 1.8}, "heat_carriers_along_the_best_direction": {"median_speed_km_per_s": 3.3, "median_lifetime_ps": 2.9, "percent_of_heat_capacity_that_carries_half_the_heat": 2.3}, "heat_carriers_along_the_worst_direction": {"median_speed_km_per_s": 3.0, "median_lifetime_ps": 14, "percent_of_heat_capacity_that_carries_half_the_heat": 0.12}, "frequency_below_which_heat_is_carried_cm-1": {"50%": 108, "90%": 263}, "percent_of_heat_by_frequency_cm-1": {"0 to 50": 16, "50 to 100": 31, "100 to 150": 20, "150 to 200": 13, "200 to 250": 8, "250 to 300": 5, "300 to 350": 2, "over 350": 5}, "percent_of_heat_by_branch": {"1": 17, "2": 27, "3": 18, "4": 7, "5": 5, "6": 3, "7 to 36": 23}, "modes_that_carry_the_most_heat": [{"branch": 2, "at": "q = (0, 1/3, 0)", "equivalent_wavevectors": 2, "frequency_cm-1": 28, "speed_km_per_s": 3.6, "lifetime_ps": 95, "percent_of_heat": 2.5}, {"branch": 3, "at": "q = (1/15, 0, 0)", "equivalent_wavevectors": 2, "frequency_cm-1": 64, "speed_km_per_s": 7.8, "lifetime_ps": 19, "percent_of_heat": 2.5}, {"branch": 2, "at": "q = (1/15, 0, 0)", "equivalent_wavevectors": 2, "frequency_cm-1": 28, "speed_km_per_s": 3.7, "lifetime_ps": 80, "percent_of_heat": 2.3}, {"branch": 3, "at": "q = (1/15, 1/3, 0)", "equivalent_wavevectors": 4, "frequency_cm-1": 79, "speed_km_per_s": 6.7, "lifetime_ps": 14, "percent_of_heat": 2.2}, {"branch": 3, "at": "q = (0, 1/3, 0)", "equivalent_wavevectors": 2, "frequency_cm-1": 59, "speed_km_per_s": 7.4, "lifetime_ps": 19, "percent_of_heat": 2.1}, {"branch": 2, "at": "q = (1/15, 0, 1/9)", "equivalent_wavevectors": 4, "frequency_cm-1": 42, "speed_km_per_s": 4.0, "lifetime_ps": 32, "percent_of_heat": 1.8}, {"branch": 2, "at": "q = (1/15, 1/3, 1/9)", "equivalent_wavevectors": 8, "frequency_cm-1": 56, "speed_km_per_s": 4.3, "lifetime_ps": 15, "percent_of_heat": 1.7}, {"branch": 3, "at": "q = (0, 0, 1/9)", "equivalent_wavevectors": 2, "frequency_cm-1": 44, "speed_km_per_s": 6.1, "lifetime_ps": 24, "percent_of_heat": 1.6}], "heat_capacity_weighted_anharmonic_linewidth_percent_of_frequency": 3.5, "that_linewidth_without_four_phonon_scattering_percent": 2.2, "cubic_forces_at_classical_thermal_displacements_percent_of_harmonic": 24, "four_phonon_percent_of_heat_carrying_phonons_scattering": 10, "tunnelling_percent_of_conductivity": 5}, "structure": {"cell": {"a": 2.866, "b": 14.623, "c": 5.281}, "sites": [["Ni", "4a", 0, 0.0015, 0], ["Mn", "4a", 0, 0.3058, 0.2631], ["O", "4a", 0, 0.1059, 0.7443], ["O", "4a", 0, 0.2735, 0.8611], ["O", "4a", 0, 0.4481, 0.7519], ["H", "4a", 0, 0.38, 0.7771]], "relaxed_in": "r²SCAN+U (U = 2.4 eV on Ni and 1.7 eV on Mn)", "starting_structure": "a calculated one from the Materials Cloud three-dimensional crystals database, as copied in the data set Massive Atomic Diversity"}, "ground_state": {"method": "r²SCAN+U", "program": "dft", "energy_above_hull_meV_per_atom": 0, "magnetic_order": "antiferromagnetic"}, "notes_on_the_results": {"notes": ["The forces are those of the antiferromagnetic state that was calculated, at 0 K. Its spins or orbitals then have less symmetry than the crystal, so the fit averages the force constants over their domains, and misses the harmonic forces by 1.0%. Heat that the spins carry is left out, and so is their scattering of phonons. That scattering would lower the lattice's part, above all where the spins are disordered. In our test at 300 K, MnF₂, MnO and MnTe, and NiO and Fe₂O₃ with a U, came out at 0.7 to 1.4 times their measured conductivities, but Cr₂O₃ at 3.4 times.", "The conductivity would be 13% higher without four-phonon scattering, and 1% lower in the relaxation-time approximation.", "Our own correction for the longest sound waves, which phono3py's mesh samples poorly, gives 11% of the conductivity.", "The grains' walls are taken to scatter every phonon. The conductivity in grains includes 0.48 W/(m K) of tunnelling, which was calculated again with the walls' scattering added to the modes' widths. The values by axis within one grain include tunnelling.", "Tunnelling isn't calculated again for the mean values without four-phonon scattering and with one isotope of each element, but is held at 0.48 W/(m K).", "By the fitted force constants, the lowest optical mode at Γ is 108 cm⁻¹, moving the atoms mostly along c, with 39% of its kinetic energy on O (28% on O2), 31% on Ni and 30% on Mn; and the lowest mode of the waves that double the cell, at the zone-boundary point q = (1, 0, 0) ≡ (0, 1, 0), is 65 cm⁻¹, moving the atoms mostly along c, with 68% of its kinetic energy on Ni and 28% on O (16% on O3 and 11% on O1). A mode can be low because its atoms are heavy, so these shares needn't show which atom is held most loosely.", "A separate calculation of its harmonic spectrum, by frozen waves, found no imaginary mode at its own wavevectors.", "The remaining notes are on the crystal's structure and ground state.", "In its magnetic order, a distortion shifts atoms by up to 0.01 Å, which is averaged out in the structure that is given."]}, "run_times": {"this_property": ["Drawing of randomly displaced supercells: 3 s on 4 vCPUs (AMD EPYC).", "r²SCAN+U single point, 62 runs (spin-polarised): from 13 s (72 atoms, 6 k-points) to 70 s (120 atoms, 2×2×2 k-mesh) on 16 vCPUs (AMD EPYC), summing to 41 min.", "PBEsol+U single point, 4 runs (24 atoms, spin-polarised): from 12 s (24 k-points, light settings) to 24 s (48 k-points) on 4 vCPUs (AMD EPYC), summing to 72 s.", "PBEsol+U single point (24 atoms, 180 k-points, spin-polarised): 24 s on 16 vCPUs (AMD EPYC).", "PBEsol+U search for the lowest filling of the orbitals, 2 runs (24 atoms, 12 k-points, spin-polarised, light settings): 14 to 16 s each on 4 vCPUs (AMD EPYC).", "PBEsol+U relaxation (24 atoms, 48 k-points, spin-polarised, 7 steps): 18 s on 16 vCPUs (AMD EPYC).", "PBEsol+U single point with band energies, 2 runs (24 atoms, 180 k-points, spin-polarised): 31 s (bands at 24 k-points) and 41 s (bands at 101 k-points) on 16 vCPUs (AMD EPYC).", "PBEsol+U DFPT permittivity and Born charges with their ground state (24 atoms, 72 k-points, further k-points of its own for the field's response, spin-polarised): 72 s on 16 vCPUs (AMD EPYC).", "phono3py and FourPhonon, phonon Boltzmann transport with three-phonon scattering and randomly sampled four-phonon processes, after a fit of force constants to given forces (12 atoms, 810 three-phonon q-points): 6.8 min on 16 vCPUs (AMD EPYC).", "Together these used 14 vCPU-hours."]}}